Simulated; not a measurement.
{"step": "Mo(N(CH3)2)2(NH2)* → Mo(N(CH3)2)2(NH)* + H*", "face": "β-Mo₂N(001)", "about": "Part of a network of reactions for the thermal atomic layer deposition of Mo2N on itself. The slab was cut from the crystal at rev-vdW-DF2's lattice (a = 4.244, c = 7.987 Å), and is 10.3 Å thick, with its lowest 67% of atoms held and Mo and N outermost. In rev-vdW-DF2 it had the lowest surface energy of 12 endings with the film's own formula, of 8 low-index faces that aren't polar, each in its smallest cell. In rev-vdW-DF2's tests of this slab with Cl, CO and an adatom, a finer k-mesh than the energies' moved an energy of adsorption by up to 0.03 eV (1.3%), a wider cell (where the site was the same) by 0.01 eV (0.4%), and more held layers by 0.01 eV (0.6%), where the percentages are of those energies' mean size. In rev-vdW-DF2 3.5% of the bulk crystal's phonon modes are imaginary, down to 125i cm⁻¹, so it may distort, though this slab didn't. By that functional's static energies this ending would take up more N wherever the film is stable, so a lone fragment here binds to a face that would probably be partly covered. Vibrations are taken on a rigid slab, so by the reduced mass the stretch of a bond to one of its N, other than H's, can be a quarter or more too low. The film is taken to be this form of the crystal, though it may grow in another, or be amorphous.", "method": "Plane-wave PAW DFT in our DFT code. rev-vdW-DF2 made the structures and vibrations, from starts that learned potentials proposed, and r²SCAN+rVV10, optB88-vdW and RPBE are single points on those structures. optB88-vdW is close kin to rev-vdW-DF2, so their agreement shows little, and RPBE has no dispersion, so it binds large fragments too weakly. A star marks what is adsorbed. Each fragment is alone in its cell on a clean face, where a film that grows is crowded and rough. Energies are electronic, with no zero-point energy unless they say so. The slab is Mo72N36, with its lowest 72 atoms held, in a cell of 1.08 nm² by 27.5 Å, with a dipole correction. Its k-mesh is 2×2 shifted for structures and 3×3 shifted for energies, which are extrapolated from a Gaussian smearing of 0.2 eV. Each energy had a search for lower electronic states. rev-vdW-DF2's also tested for a magnet, and the other methods have spin only where it found one. Wavenumbers are with the slab held still, so by the reduced mass the stretch of a bond to one of its atoms is too low, by up to about half where that atom is much the lighter. Reactants and products are each at their lowest found, and apart, from runs that aren't among those timed here. Atoms count as bonded within 1.22 times the sum of their covalent radii plus 0.1 Å, and hollows of different stacking aren't told apart.", "search": "The learned potential PET-MAD began 18 scans and 40 guesses with the bonds half made, and refined the lowest, which it also tried at 24 other places. Another learned potential climbed from 32 copies of the lowest tops. DFT tried 3 of the lowest paths, and a lower one may exist. Moves between sites and conformers are taken to be faster than the step. One calculator jumped between all these structures, which is the likely cause of any warning on its trajectory's energy.", "known_errors": ["Against 15 barriers of small molecules on Ru, Rh, Ir and NiAl, derived from measurements (three are those of functionals that match molecular beams, one of them RPBE), the mean absolute error was 0.41 eV (46% of the mean size) in rev-vdW-DF2, 0.50 (55%) in r²SCAN+rVV10, 0.35 (39%) in optB88-vdW and 0.16 (18%) in RPBE. On average rev-vdW-DF2 put the 7 from the gas 0.56 eV (77%) too low, the 5 splittings on the surface 0.29 eV (31%) too low and the 3 recombinations 0.28 eV (22%) too high. In rev-vdW-DF2, 29 differences between them of over 0.2 eV (0.87 on average) were 58% off, and 86% had the right sign. So rev-vdW-DF2 missed our pass mark (0.2 eV and 25%, with differences under 50% off and 85% right in sign). RPBE met it. Trends between faces are barely tested. No measured case had a halogen, a precursor or a large ligand, or was on Mo or a silicide.", "In all 26 whole reactions that were checked against tabulated enthalpies (of metal halides, carbonyls and RuO₄), all four methods put the way from the gaseous precursor to the film too far uphill, by a mean 1.6 to 1.9 eV a molecule (47% to 57% of the mean size). Their spread doesn't show this error, and how it's shared among the steps is unknown.", "A random 162 steps were searched again on PET-MAD alone, about three times as hard and from another seed. In rev-vdW-DF2 its top was over 0.1 eV lower (about 14% of a typical barrier) in 24, and that much higher in 11. Only 10 of the lower ones were converged saddles that lead to the products, and those were at most 0.5 eV lower.", "As a test of the program alone, VASP made r²SCAN+rVV10 single points on the same structures for 1099 steps of smaller fragments without spin. Its barriers differed from our DFT code's by a mean 0.004 eV (0.6% of their mean size), and by at most 0.03."], "outcome": "The top is a saddle that was converged on DFT's forces, with a negative curvature along its mode. DFT relaxations from its two sides gave the structures before and after it. Those could stop at 0.05 eV/Å, so either may be a shelf and no true minimum.", "top_above_the_reactants_eV": {"rev-vdW-DF2": 1.1, "r²SCAN+rVV10": 1.18, "optB88-vdW": 1.2, "RPBE": 1.65, "range": "0.55 eV, 43% of their mean size (0.10 eV without RPBE)"}, "reaction_energy_eV": {"rev-vdW-DF2": -0.22, "r²SCAN+rVV10": -0.34, "optB88-vdW": -0.12, "RPBE": 0.41, "range": "0.75 eV, 275% of their mean size (0.22 eV without RPBE)", "signs": "differ, but only by RPBE's"}, "rates": {"about": "By transition-state theory, at kT/h over the highest in free energy of the top and the two sides, with no tunnelling, diffusion or count of equivalent paths. Where two fragments meet, a constant is per site, and is to be multiplied by both coverages. The adsorbate's atoms vibrate harmonically on a rigid slab, with imaginary modes and those under 50 cm⁻¹ raised to that, which understates the entropy of what is loosely bound.", "°C": [200, 300, 400], "forward": {"rev-vdW-DF2_zero_point_change_to_the_top_eV": -0.21, "rev-vdW-DF2_prefactor_over_the_top_at_300_°C_per_s": "1.3e+12", "log10_rate_constant_per_s": {"rev-vdW-DF2": [2.6, 4.3, 5.5], "r²SCAN+rVV10": [1.7, 3.6, 4.9], "optB88-vdW": [1.5, 3.4, 4.7], "RPBE": [-3.2, -0.5, 1.4], "range": [5.8, 4.8, 4.1], "range_without_RPBE": [1.1, 0.9, 0.8]}}, "backward": {"rev-vdW-DF2_zero_point_change_to_the_top_eV": -0.03, "rev-vdW-DF2_prefactor_over_the_top_at_300_°C_per_s": "3.5e+13", "log10_rate_constant_per_s": {"rev-vdW-DF2": [-0.3, 2.2, 3.9], "r²SCAN+rVV10": [-2.4, 0.4, 2.4], "optB88-vdW": [-0.2, 2.2, 4.0], "RPBE": [0.6, 3.0, 4.6], "range": [3.0, 2.6, 2.2], "range_without_RPBE": [2.2, 1.8, 1.6]}}}, "in_rev-vdW-DF2": {"apart": {"Mo(N(CH3)2)2(NH2)*": "Mo to 4 Mo; N to 1 Mo (×2)", "Mo(N(CH3)2)2(NH)*": "Mo to 4 Mo and 1 N; N to 1 Mo (×2); N to 2 Mo", "H*": "H to 4 Mo"}, "along_the_path": {"before": {"eV_against_the_top_on_the_structures_mesh": -0.94, "parting_N20–H21_Å": 1.02, "bonded": "Mo to 4 Mo; N to 1 Mo (×3)"}, "top": {"eV_against_the_top_on_the_structures_mesh": 0.0, "parting_N20–H21_Å": 1.42, "bonded": "Mo to 4 Mo; N to 1 Mo (×3); H to 2 Mo"}, "after": {"eV_against_the_top_on_the_structures_mesh": -1.16, "parting_N20–H21_Å": 2.83, "bonded": "Mo to 4 Mo; N to 1 Mo (×3); H to 4 Mo"}}, "at_the_top": {"bonds_to_the_slab_Å": {"Mo1–Mo(s)": [2.63, 2.77, 2.83, 3.19], "N6–Mo(s)": [2.2], "N15–Mo(s)": [2.21], "N20–Mo(s)": [2.12], "H21–Mo(s)": [2.03, 2.17]}, "own_bonds_Å": {"Mo1–N6": 2.13, "C2–N6": 1.47, "N6–C7": 1.47, "Mo1–N15": 2.11, "C11–N15": 1.47, "N15–C16": 1.47, "Mo1–N20": 1.92}, "bader_charge_e": -0.73, "bader_charges_e": {"Mo1": 1.09, "C2": 0.3, "N6": -1.1, "C7": 0.3, "C11": 0.3, "N15": -1.11, "C16": 0.29, "N20": -1.09}, "work_function_eV": {"clean": 4.15, "with_it": 3.33}, "d_band_centre_of_the_bonded_atoms_when_clean_eV": -0.31, "largest_move_of_a_slab_atom_Å": 0.2, "wavenumbers_cm-1": "1273i 78 82 99 104 142 147 159 174 176 233 237 238 274 281 284 288 293 307 378 440 453 503 511 517 584 645 807 900 907 1006 1014 1059 1062 1101 1103 1117 1120 1189 1197 1198 1370 1374 1393 1396 1412 1414 1420 1422 1433 1435 1437 1444 2838 2863 2865 2869 2909 2911 2912 2917 2959 2976 2984 2998 3198", "structure_Å": "Mo1 0.00 0.00 1.69; C2 -2.44 1.63 2.76; H3 -2.29 1.30 3.80; H4 -2.96 2.61 2.77; H5 -3.09 0.91 2.25; N6 -1.15 1.76 2.05; C7 -0.34 2.74 2.79; H8 -0.81 3.75 2.74; H9 0.67 2.82 2.36; H10 -0.27 2.46 3.86; C11 2.79 -0.33 2.77; H12 3.79 -0.78 2.63; H13 2.84 0.71 2.40; H14 2.56 -0.32 3.85; N15 1.77 -1.10 2.04; C16 1.63 -2.41 2.69; H17 0.85 -3.01 2.20; H18 2.59 -2.95 2.64; H19 1.36 -2.30 3.76; N20 -1.43 -1.27 1.81; H21 -1.64 -2.52 1.16; H22 -2.37 -1.21 2.24; Mo(s) 1.71 1.81 -0.30; Mo(s) -1.28 -1.15 -0.30; Mo(s) -1.17 1.81 -0.14; Mo(s) 1.76 -1.05 -0.17; Mo(s) -1.32 -4.13 -0.26"}}, "run_times": ["a search for a fragment's poses with the learned potential PET-MAD (130 atoms): 820 s on 16 vCPUs (AMD EPYC).", "a search for a step's saddles with the learned potential PET-MAD (130 atoms): 971 s on 16 vCPUs (Intel Xeon).", "rev-vdW-DF2 search for a saddle and its ends in our DFT code, with the learned potential PET-MAD choosing the steps, 2 runs (130 atoms): 1,641 to 5,470 s each on 16 vCPUs (Intel Xeon).", "rev-vdW-DF2 relaxation of a slab in our DFT code (108 atoms): 56 s on 16 vCPUs (AMD EPYC).", "rev-vdW-DF2 single point on a slab in our DFT code, with a search for lower electronic states, 2 runs (108 atoms): 31 to 1,487 s each on 16 vCPUs (AMD EPYC, Intel Xeon).", "r²SCAN+rVV10 single point on a slab in our DFT code, with a search for lower electronic states, 2 runs (108 to 130 atoms): 227 to 370 s each on 16 vCPUs (AMD EPYC, Intel Xeon).", "optB88-vdW single point on a slab in our DFT code, with a search for lower electronic states, 2 runs (108 to 130 atoms): 79 to 95 s each on 16 vCPUs (AMD EPYC, Intel Xeon).", "RPBE single point on a slab in our DFT code, with a search for lower electronic states, 2 runs (108 to 130 atoms): 77 to 122 s each on 16 vCPUs (AMD EPYC, Intel Xeon).", "searches for saddles and their ends with a learned potential, and not DFT (130 atoms): 21 s on one shared H100.", "rev-vdW-DF2 single point on a slab in our DFT code, with a search for lower electronic states (130 atoms): 487 s on 32 vCPUs (AMD EPYC).", "rev-vdW-DF2 force constants of an adsorbate by finite differences in our DFT code, 4 runs (130 atoms): 1,516 to 5,294 s each on 16 vCPUs (Intel Xeon)."]}